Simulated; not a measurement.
{"formula": "ErCl3", "space_group": "C2/m", "property": "relaxed structure and ground state", "method": {"name": "PBEsol", "program": "our DFT code", "in_general": "The crystal is relaxed with density functional theory in our DFT code, a plane-wave PAW code, using PBEsol, a GGA functional, with spin. DFT starts from a learned potential's guess (PET-MAD or PET-OMat) where that lies near the starting structure, and from the starting structure too where the guess goes far. A few collinear magnetic orders are tried wherever a moment survives, and the relaxation keeps the starting symmetry unless such an order lowers it. All this is at 0 K, for perfectly ordered crystals, without zero-point energy, spin–orbit coupling, a Hubbard U or long-range dispersion forces.", "caveats": ["Holding 4f in the core can leave false steps in formation energy against La and Lu, which keep it in the valence. We haven't measured them in PBEsol. A frozen 4f shell overstates the lanthanides' contraction. In our r²SCAN tests against measured cells, insulators' volumes were typically 2% too large with Pr or Nd and 1 to 2% too small with Dy to Tm, against 0.5% too large with Y, La or Lu.", "Our PAW files hold the 4f electrons of Er in the core, as those of a trivalent ion, so its 4f moments and levels are left out unless a method treats that shell by name."]}, "notes": ["Er is calculated as trivalent, with its 4f electrons held in the core, so their moment and levels are left out. Its PAW file is pslibrary's, regenerated by Quantum ESPRESSO 7.5's atomic code with an added f projector that was set by agreement with VASP.", "Holding 4f in the core can leave false steps in formation energy against La and Lu, which keep it in the valence. We haven't measured them in PBEsol. A frozen 4f shell overstates the lanthanides' contraction. In our r²SCAN tests against measured cells, insulators' volumes were typically 2% too large with Pr or Nd and 1 to 2% too small with Dy to Tm, against 0.5% too large with Y, La or Lu."], "structure": {"cell": {"a": 6.78, "b": 11.725, "c": 6.767, "beta": 108.77}, "sites": [["Er", "4g", 0, 0.1666, 0], ["Cl", "4i", 0.2019, 0, 0.2311], ["Cl", "8j", 0.2409, 0.1852, 0.7704]], "relaxed_in": "PBEsol", "starting_structure": "a measured one from the Crystallography Open Database", "before_relaxation": {"space_group": "C2/m", "cell": {"a": 6.804, "b": 11.746, "c": 6.319, "beta": 110.85}, "sites": [["Er", "4g", 0, 0.1662, 0], ["Cl", "4i", 0.2199, 0, 0.2475], ["Cl", "8j", 0.2411, 0.1776, 0.7537]]}}, "values": {"volume_Å3_per_atom": 31.83, "density_g_per_cm3": 3.57, "formation_energy_eV_per_atom": -2.354, "band_gap_eV": 5.05, "least_direct_gap_eV": 5.09, "magnetic_order_without_4f_moments": "none"}, "measured": ["Measured at an unlisted temperature: a = 6.804 Å, b = 11.746 Å, c = 6.319 Å and β = 110.85° (European Physical Journal B, 2000; COD 6000034). The relaxed volume is 7.9% larger. In the measured cell, the relaxed fractional coordinates put every atom within 0.14 Å of its measured place."], "notes_on_the_results": {"notes": ["Relaxed ErCl₃: space group C2/m, 8 atoms in the primitive cell, 31.83 Å³ per atom, 3.57 g/cm³", "Neighbours: Er has 6 Cl at 2.60 Å [ErCl₆ octahedron, angles 82 to 96°]. Cl1 has 2 Er at 2.60 Å (97° apart). Cl2 has 2 Er at 2.60 Å (98° apart). The shortest Er–Er distance is 3.91 Å.", "The strongest bonds, judged by their lengths, form layers, and the shortest contact between those is Cl–Cl at 4.00 Å.", "DFT ends in this structure both from the starting structure and from a learned potential's guess.", "Formation energy: −2.354 eV per atom, from hcp Er (space group P6_3/mmc) and Cl₂ molecules.", "Magnetism: no moments survive from a start with parallel spins. Er's 4f moment is left out, since its 4f electrons are held in the core.", "Band gap (PBEsol): 5.05 eV, indirect, from a point near k = (0, 0.44, 0) to the zone-boundary point k = (0, 1, 0). At their nearest, the two edges' k-points lie 0.30 Å⁻¹ apart. The least direct gap is 5.09 eV, at the zone-boundary point k = (0, 1, 0). Here k is in the reciprocal axes of the conventional cell."]}, "run_times": {"this_calculation": ["Our DFT code, PBEsol single point, 2 runs (8 atoms, spin-polarised): 4 s (36 k-points) and 5 s (32 k-points) on 4 vCPUs (AMD EPYC).", "Our DFT code, PBEsol relaxation, 3 runs (8 atoms): from 3 s (3×3×3 k-mesh, 2 steps) to 29 s (32 k-points, 17 steps) on 4 vCPUs (AMD EPYC), summing to 42 s.", "Our DFT code, PBEsol relaxation (8 atoms, 180 k-points, 2 steps): 10 s on 16 vCPUs (Intel Xeon).", "Our DFT code, PBEsol single point with band energies, 2 runs (8 atoms, 36 k-points): 3 s (bands at 15 k-points) and 5 s (bands at 69 k-points) on 4 vCPUs (AMD EPYC).", "Together these used 6.6 vCPU-minutes."]}}